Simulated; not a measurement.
{"formula": "CaLa2MoO6", "space_group": "P2_1/c", "property": "electronic permittivity and Born charges", "method": {"name": "HSE06 perturbation theory, with the ions held, on the structure from r²SCAN+U (U = 2.7 eV on Mo), in its magnetic order and averaged over that order's domains", "program": "dft", "known_error": "In our tests of HSE06 on 15 magnetic insulators, beside four in which it gave no value or didn't finish, the electronic permittivity was typically 6% from the measured one, and no crystal's mean error was much over 10%, except in two compounds of Eu, whose values were 20 and 51% too high, but no tested crystal had a moment on a 4d or 5d metal."}, "notes": ["The indices and the reflectance, at normal incidence, hold well below the gap and above the vibrations, and the polarisability is by Clausius and Mossotti's relation. A single permittivity is a mean over directions, and the single index and the reflectance follow from the mean electronic permittivity. The principal indices are listed lowest first, and the birefringence is their spread.", "Tensors have x along a and y in the plane of a and b, and a Born tensor is that of the atom at its site's listed position, with a row for each direction of the field. An element's sites are numbered in the structure's order.", "The structure's stability wasn't tested in HSE06.", "The remaining notes are on the crystal's structure and ground state.", "The gap in r²SCAN+U may be too narrow, but a U on Mo or W can also open a gap in a crystal that is really a metal.", "r²SCAN+U can choose the wrong magnetic order, or give one to a crystal that really has none."], "structure": {"cell": {"a": 5.756, "b": 5.966, "c": 10.032, "beta": 125.34}, "sites": [["Ca", "2a", 0, 0, 0], ["La", "4e", 0.2649, 0.0548, 0.7468], ["Mo", "2d", 0.5, 0, 0.5], ["O", "4e", 0.1531, 0.044, 0.2675], ["O", "4e", 0.2628, 0.6866, 0.0585], ["O", "4e", 0.386, 0.2179, 0.0636]], "relaxed_in": "r²SCAN+U (U = 2.7 eV on Mo)", "starting_structure": "a calculated one from the Alexandria database"}, "values": {"electronic_permittivity": 4.48, "refractive_index": 2.12, "principal_refractive_indices": [2.093, 2.121, 2.133], "birefringence": 0.04, "reflectance_below_the_gap": 0.128, "electronic_polarisability_Å3_per_formula_unit": 18.0, "electronic_permittivity_tensor": [[4.44, 0, -0.06], [0, 4.55, 0], [-0.06, 0, 4.44]], "born_charges_e": [{"site": "Ca", "mean": 2.69, "tensor": [[2.58, -0.15, 0.23], [0.07, 2.8, 0.06], [-0.1, 0.08, 2.69]]}, {"site": "La", "mean": 4.19, "tensor": [[4.33, -0.24, -0.28], [-0.29, 4.3, 0.16], [0.07, 0.42, 3.95]]}, {"site": "Mo", "mean": 4.52, "tensor": [[4.22, -0.62, 0.42], [-0.94, 4.45, 0.06], [-0.16, 0.31, 4.89]]}, {"site": "O1", "mean": -2.64, "tensor": [[-2.58, -0.27, -0.57], [-0.24, -2.08, 0.26], [-0.53, 0.25, -3.27]]}, {"site": "O2", "mean": -2.52, "tensor": [[-2.86, 0.33, 0.28], [0.27, -2.48, -0.02], [0.35, 0.04, -2.22]]}, {"site": "O3", "mean": -2.64, "tensor": [[-2.29, -0.57, 0.25], [-0.54, -3.37, 0.64], [0.24, 0.72, -2.25]]}]}, "ground_state": {"method": "r²SCAN+U", "program": "dft", "energy_above_hull_meV_per_atom": 1, "magnetic_order": "antiferromagnetic"}, "run_times": {"this_property": ["HSE06 single point (40 atoms, 12 k-points, spin-polarised): 26 min on 16 vCPUs (AMD EPYC).", "HSE06 DFPT permittivity and Born charges with their ground state (40 atoms, 12 k-points, further k-points of its own for the field's response, spin-polarised): 11 min on 32 vCPUs (AMD EPYC).", "Together these used 12 vCPU-hours."]}}